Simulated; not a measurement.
{"formula": "HgCdSe2", "space_group": "Pmn2_1", "property": "band gap under pressure", "method": {"name": "r²SCAN+rVV10, from cells of slightly less and more volume with the shape and atoms relaxed, at 0 K", "program": "dft", "known_error": "In our tests of r²SCAN on nine mostly stiff crystals without moments, the gap's dE/d ln V was on average 1.0 eV from the measured one and its dE/dP 7 meV per GPa, though a soft crystal's error per GPa can be many times that."}, "notes": ["The remaining notes are on the crystal's structure and ground state.", "With spin–orbit coupling a gap in r²SCAN+rVV10 is usually too narrow, so it needn't be nearer the real one than the gap without."], "caution": "Some of these results are doubtful; see the notes after them.", "structure": {"cell": {"a": 4.333, "b": 8.648, "c": 6.125}, "sites": [["Hg", "2a", 0, 0.1281, 0], ["Cd", "2a", 0, 0.6259, -0.0004], ["Se", "2a", 0, 0.3781, 0.2531], ["Se", "2a", 0, 0.8751, 0.2482]], "relaxed_in": "r²SCAN+rVV10", "starting_structure": "a calculated one from the Alexandria database"}, "values": {"gap_slope_with_pressure_meV_per_GPa": 31.6, "gap_slope_with_log_volume_eV": -1.7, "least_direct_gap_slope_with_log_volume_eV": -1.7, "hydrostatic_bulk_modulus_GPa": 53.7}, "ground_state": {"method": "r²SCAN+rVV10", "program": "dft", "energy_above_hull_meV_per_atom": 16, "band_gap_eV": 0.11, "band_gap_with_spin_orbit_eV": 0.0, "magnetic_order": "none"}, "notes_on_the_results": {"notes": ["With 1% less and more volume (steps of 0.01 in ln V), and the shape and atoms relaxed, the pressure changes by +0.55 and −0.52 GPa, which is a bulk modulus of 53.7 GPa. Each 1% of volume changes a by 0.32%, b by 0.35% and c by 0.33%.", "The r²SCAN+rVV10 gap changes by +17 meV when squeezed and by −17 meV when stretched, so dE/d ln V is −1.70 eV and dE/dP is 31.6 meV per GPa.", "The gap stays direct, so the least direct gap has nearly the same slope.", "Spin–orbit coupling closes the gap in r²SCAN+rVV10, so these values, which leave it out, may be far off.", "The remaining notes are on the crystal's structure and ground state.", "In r²SCAN+rVV10, a gap as narrow as this crystal's is often half the real one, or less."]}, "run_times": {"this_property": ["r²SCAN+rVV10 relaxation in a fixed cell, 6 runs (8 atoms, 180 k-points): from 9 s (1 step) to 23 s (5 steps) on 16 vCPUs (AMD EPYC), summing to 1.7 min.", "r²SCAN+rVV10 single point with band energies, 3 runs (8 atoms): from 13 s (96 k-points, bands at 126 k-points) to 17 s (180 k-points, bands at 192 k-points) on 16 vCPUs (AMD EPYC), summing to 45 s.", "Together these used 39 vCPU-minutes."]}}